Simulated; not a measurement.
{"formula": "Cs2KTlF6", "space_group": "Fm-3m", "property": "band gap", "method": {"name": "HSE06, without phonons or spin–orbit coupling, but for the values that name the coupling", "program": "dft", "known_error": "In our tests on ten ionic halides to which it gave 4 to 6 eV, HSE06 was 1.1 to 2.6 eV narrower than the measured band gap."}, "notes": ["The change that spin–orbit coupling makes to the gap is from HSE06 made self-consistent with it."], "values": {"band_gap_eV": 5.85, "gap_type": "indirect", "valence_top_at": "L", "conduction_bottom_at": "Γ", "least_direct_gap_eV": 6.07, "least_direct_gap_at": "Γ", "band_gap_with_spin_orbit_eV": 5.83, "least_direct_gap_with_spin_orbit_eV": 6.05}, "structure": {"cell": {"a": 9.394}, "sites": [["Cs", "8c", 0.25, 0.25, 0.25], ["K", "4a", 0, 0, 0], ["Tl", "4b", 0.5, 0.5, 0.5], ["F", "24e", 0.2693, 0, 0]], "relaxed_in": "r²SCAN", "starting_structure": "a calculated one from the Materials Project"}, "ground_state": {"method": "r²SCAN", "program": "dft", "energy_above_hull_meV_per_atom": 0, "band_gap_eV": 4.59, "band_gap_with_spin_orbit_eV": 4.56, "magnetic_order": "none"}, "run_times": {"this_property": ["HSE06 single point with band energies, 2 runs (10 atoms): 11 s (3×3×3 k-mesh, bands at 3 k-points) and 12 s (16 k-points, bands at 1 k-point) on 16 vCPUs (Intel Xeon).", "HSE06+SOC single point with band energies (10 atoms, 16 k-points, bands at 1 k-point): 37 s on 16 vCPUs (AMD EPYC).", "Together these used 16 vCPU-minutes."]}}